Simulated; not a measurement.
{"formula": "KGdBeF6", "space_group": "P2_1/m", "property": "Mössbauer parameters", "of": {"nucleus": "155Gd"}, "method": {"name": "r²SCAN", "program": "dft", "known_error": "In our tests its isomer shifts missed 17 measured ones by 0.02 mm/s on average, of a range of 0.7."}, "notes": ["The parameters are for atoms at rest. Velocities are for the γ ray of 86.5 keV. The coupling is eQVzz, for the ground level's tabulated quadrupole moment Q of +1270 mb (Stone, IAEA, INDC(NDS)-0833, 2021).", "The isomer shift is against a source in SmPd₃, from the density at the nucleus by a straight line that is fitted to the measured shifts of 17 sites. Thirteen of those sites are in closely related silicides, and none is in an oxide. In our tests on three metals, Vzz was 0.4 to 1.6 times the measured one.", "Spin–orbit coupling is left out, which can move the gradients at and beside Gd. In our tests it moved some heavy elements' by next to nothing, and Bi's in Bi₂Se₃ by over half.", "The gradients are those of the magnetic state, whose order, uneven filling of the orbitals or slight distortion can give a site a gradient or an asymmetry that the structure's symmetry forbids.", "The remaining notes are on the crystal's structure and ground state.", "The gap of a halide in r²SCAN is typically 25 to 35% too narrow, by our tests.", "r²SCAN can choose the wrong magnetic order, or give one to a crystal that really has none."], "caution": "The crystal's structure or ground state is in some doubt; see the notes after the results.", "structure": {"cell": {"a": 6.316, "b": 5.923, "c": 7.03, "beta": 112.61}, "sites": [["K", "2e", 0.0693, 0.25, 0.2082], ["Gd", "2e", 0.3849, 0.25, 0.8193], ["Be", "2e", 0.7644, 0.25, 0.5324], ["F", "2e", 0.5439, 0.25, 0.5739], ["F", "2e", 0.9792, 0.25, 0.7379], ["F", "4f", 0.2266, 0.5405, 0.5965], ["F", "4f", 0.3151, 0.5023, 0.0383]], "relaxed_in": "r²SCAN", "starting_structure": "a guess, made by putting other elements into another crystal's structure, and relaxing or resizing it with learned potentials"}, "values": {"sites": {"Gd": {"isomer_shift_mm_per_s": 0.61, "quadrupole_coupling_mm_per_s": 4.03, "Vzz_1e21_V_per_m2": 9.15, "asymmetry": 0.63, "Vzz_axis": "at 50° to its shortest bond (to F)"}}}, "ground_state": {"method": "r²SCAN", "program": "dft", "energy_above_hull_meV_per_atom": 0, "magnetic_order": "ferromagnetic", "kind_of_order_is_decided_in_this_method": false}, "notes_on_the_results": {"notes": ["No hyperfine field is given, since in our tests at Eu and Gd its contact part was 3 to 8 times the whole measured field.", "The remaining notes are on the crystal's structure and ground state.", "The magnetic order is undecided, since the lowest states are too close to rank with confidence.", "The gap depends on the order: in r²SCAN and on the same k-points, another state, with opposed spins and no net moment, has a gap that is 0.09 eV wider."]}, "run_times": {"this_property": ["r²SCAN single point with electric field gradients (18 atoms, 160 k-points, spin-polarised): 61 s on 16 vCPUs (Intel Xeon)."]}}